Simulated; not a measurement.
{"material": "Pd(111) on Mg-ended KMgF₃(001) (cubic perovskite structure)", "family": "metal films on oxides and halides", "design": {"metal": "Pd(111)", "substrate": "KMgF3(001):Mg"}, "interface": "Pd(111) on Mg-ended KMgF₃(001) (cubic perovskite structure)", "metal_structure": "fcc", "model": "A clean film on a clean face, at 0 K. It is strained to a common cell with at least six of its atoms to a layer, and never to a smaller one or a multiple of that, even where the two lattices match, so it usually meets the face at many different sites. The work of adhesion is the work to part them, or twice the metal's surface energy if that is less. The contact angle follows from it by the Young–Dupré equation.", "method": "r²SCAN+rVV10 with PAW at 450 eV, in the DFT code. The learned potential PET-MAD searched for the face's reconstruction and the film's placing, and DFT relaxed the lowest that it found, with the ceramic's lower half held and the film's outer layers rigid. There is no dipole correction. Each material's crystal and surface energy, and an insulator's band edges, were calculated once beforehand, and aren't among this design's timed runs.", "check_against_measurements": {"summary": "The work of adhesion was compared with published wetting, mostly read at second hand (Harding 1970, Ogino 1973, Li 1992, Gladkikh 2015, and others). Nearly all is of liquid drops, whose works were divided by 0.78, the median ratio of the liquids' measured tensions to the calculated surface energies. On 46 pairs, changes were 0.73 J/m² off, against 0.84 for predicting none, but changes of substrate alone were no better than predicting none, and Fe, Co and Ni on silica came out about 1 J/m² too low. So the least change is supported only for a change of metal. A single contact angle, fitted to all pairs, does better, at 0.60. Pairs that reacted in the laboratory were left out, though some are allowed here, such as Ti on MgO. The angle was not scored, and the height and the barrier are unchecked. Three pairs that were found later, on Y₂O₃ and BaTiO₃, were missed by 0.4 to 0.6 J/m², and leave those figures nearly as they are. Only 16 of the listed crystals were compared, so the rest are unchecked, as are films of Sb, Bi and compounds.", "properties": {"work of adhesion": {"bar": "missed, with an error in a change of 0.73 J/m² where at most 0.45 was allowed, and 73% of signs right where 80% were needed", "least_change_taken_as_resolved": "0.8 J/m²"}}, "failed": {"a work of adhesion's change between two substrates": "an error in a change of 0.68 J/m², against a bar of 0.45 and 0.60 for predicting no change"}}, "warnings": ["This face's ending names its highest atoms, or an ionic crystal's highest cation, which needn't make up its whole outer plane."], "work_of_adhesion_J_per_m2": 0.62, "work_to_part_J_per_m2": 0.62, "work_to_part_before_sides_relax_J_per_m2": 0.65, "work_to_part_by_PET_MAD_J_per_m2": 0.36, "given_back_as_sides_relax_J_per_m2": {"film": 0.01, "ceramic": 0.02}, "contact_angle_degrees": 132, "metal_surface_energy_J_per_m2": 1.89, "ceramic_surface_energy_mean_of_both_faces_J_per_m2": 0.71, "first_layer_above_highest_ceramic_atom_angstrom": 2.62, "first_layer_to_nearest_ceramic_atom": {"Pd–K": {"least_angstrom": 4.72, "mean_angstrom": 4.96, "film_atoms": 12, "film_atoms_near_the_least": 10, "near_means_within_angstrom": 0.35}, "Pd–F": {"least_angstrom": 2.59, "mean_angstrom": 2.94, "film_atoms": 12, "film_atoms_near_the_least": 4, "near_means_within_angstrom": 0.35}, "Pd–Mg": {"least_angstrom": 2.88, "mean_angstrom": 3.2, "film_atoms": 12, "film_atoms_near_the_least": 7, "near_means_within_angstrom": 0.35}}, "in_the_top_angstrom_of_a_cell_of_the_bare_face": "2 F and 1 Mg", "area_angstrom2": 78.5, "film_principal_strains": [0.0181, -0.0203], "angle_as_laid_between_film_shortest_in_plane_bond_and_face_shortest_repeat_degrees": 14.0, "k_mesh": [5, 2, 1], "electron_barrier_with_HSE06_edges_eV": 5.24, "ceramic_HSE06_gap_on_its_mesh_eV": 9.72, "barrier_range_over_the_middle_atoms_eV": 0.22, "barrier_definition": "The bulk's HSE06 conduction edge, lined up on the electrostatic potential at the slab's middle atoms, less the slab's r²SCAN+rVV10 Fermi level. The range is the span of those atoms' line-ups. That span is between single sites of a thin, relaxed slab, and isn't the mean's error. In 173 test designs the innermost atoms alone moved the mean by at most about 0.25 eV.", "bulk_HSE06_and_r2SCAN_edges_seconds_on_16_CPUs": 21, "crystals": ["KMgF₃ is indexed in Pm-3m, with a = 3.962 Å, as DFT relaxed it. It started from the Crystallography Open Database's entry 9006966, which PET-MAD relaxed first."], "structure_relaxed_by_PET_MAD": {"cell_angstrom": [[3.962, 3.962, 0.0], [-11.886, 7.924, 0.0], [0.0, 0.0, 30.427]], "elements": ["K", "K", "K", "K", "K", "F", "F", "F", "F", "F", "Mg", "Mg", "Mg", "Mg", "Mg", "F", "F", "F", "F", "F", "F", "F", "F", "F", "F", "K", "K", "K", "K", "K", "F", "F", "F", "F", "F", "Mg", "Mg", "Mg", "Mg", "Mg", "F", "F", "F", "F", "F", "F", "F", "F", "F", "F", "K", "K", "K", "K", "K", "F", "F", "F", "F", "F", "Mg", "Mg", "Mg", "Mg", "Mg", "F", "F", "F", "F", "F", "F", "F", "F", "F", "F", "Pd", "Pd", "Pd", "Pd", "Pd", "Pd", "Pd", "Pd", "Pd", "Pd", "Pd", "Pd", "Pd", "Pd", "Pd", "Pd", "Pd", "Pd", "Pd", "Pd", "Pd", "Pd", "Pd", "Pd", "Pd", "Pd", "Pd", "Pd", "Pd", "Pd", "Pd", "Pd", "Pd", "Pd", "Pd", "Pd", "Pd", "Pd", "Pd", "Pd", "Pd", "Pd", "Pd", "Pd", "Pd", "Pd", "Pd", "Pd"], "positions_angstrom": [[-7.924, 7.924, 5.567], [-3.962, 3.962, 5.567], [-3.962, 7.924, 5.567], [-11.886, 7.924, 5.567], [0.0, 3.962, 5.567], [-5.943, 9.905, 5.5], [-1.981, 5.943, 5.5], [-5.943, 5.943, 5.5], [1.981, 1.981, 5.5], [-1.981, 1.981, 5.5], [-5.943, 9.906, 7.466], [-1.981, 5.943, 7.466], [-5.943, 5.943, 7.466], [1.981, 1.981, 7.466], [-1.981, 1.981, 7.466], [-7.924, 9.905, 7.494], [-3.962, 5.943, 7.494], [-7.924, 5.943, 7.494], [0.0, 1.981, 7.494], [0.0, 5.943, 7.494], [-5.943, 7.924, 7.494], [-1.981, 3.962, 7.494], [-5.943, 3.962, 7.494], [-9.905, 7.924, 7.494], [1.981, 3.962, 7.494], [-7.924, 7.924, 9.465], [-3.962, 3.962, 9.465], [-3.962, 7.924, 9.465], [0.0, 0.0, 9.465], [0.0, 3.962, 9.465], [-5.943, 9.905, 9.465], [-1.981, 5.943, 9.465], [-5.943, 5.943, 9.465], [1.981, 1.981, 9.465], [-1.981, 1.981, 9.465], [-5.942, 9.905, 11.452], [-1.982, 5.947, 11.449], [-5.947, 5.948, 11.453], [1.978, 1.985, 11.452], [-1.98, 1.98, 11.452], [-7.926, 9.907, 11.472], [-3.967, 5.946, 11.462], [-7.926, 5.946, 11.454], [-0.001, 1.981, 11.452], [0.002, 5.944, 11.462], [-5.947, 7.926, 11.456], [-1.982, 3.961, 11.465], [-5.947, 3.968, 11.461], [-9.908, 7.926, 11.472], [1.98, 3.962, 11.454], [-7.928, 7.926, 13.474], [-3.964, 3.965, 13.473], [-3.96, 7.924, 13.477], [-0.002, -0.002, 13.471], [-0.005, 3.967, 13.474], [-5.922, 9.886, 13.448], [-1.983, 5.955, 13.429], [-5.975, 5.971, 13.456], [1.95, 2.009, 13.451], [-1.953, 1.95, 13.452], [-5.957, 9.916, 15.399], [-1.984, 5.944, 15.378], [-5.941, 5.948, 15.406], [1.984, 1.975, 15.402], [-1.985, 1.99, 15.402], [-7.933, 9.883, 15.416], [-3.966, 5.952, 15.418], [-7.934, 5.99, 15.543], [0.006, 1.997, 15.549], [-0.0, 5.921, 15.421], [-5.944, 7.94, 15.534], [-1.987, 3.962, 15.401], [-5.958, 3.968, 15.44], [-9.945, 7.924, 15.423], [2.018, 3.962, 15.55], [0.367, 1.889, 18.128], [-6.879, 11.134, 18.146], [-2.27, 2.551, 18.228], [2.352, 3.868, 18.12], [-8.85, 9.144, 18.161], [-5.543, 5.828, 18.251], [-0.931, 7.168, 18.184], [-0.289, 4.537, 18.164], [-8.181, 6.491, 18.126], [-3.569, 7.814, 18.176], [-2.917, 5.178, 18.201], [-6.206, 8.462, 18.136], [0.876, 3.362, 20.415], [-10.353, 8.656, 20.416], [-1.76, 4.033, 20.457], [-1.107, 1.379, 20.433], [-8.372, 10.635, 20.416], [-5.071, 7.342, 20.454], [-4.409, 4.684, 20.474], [0.208, 6.003, 20.452], [-7.714, 7.987, 20.422], [-7.063, 5.352, 20.449], [-2.432, 6.674, 20.445], [-5.738, 9.975, 20.406], [1.354, 4.867, 22.68], [2.014, 2.226, 22.68], [-1.288, 5.528, 22.68], [-0.627, 2.886, 22.68], [0.033, 0.245, 22.68], [-4.59, 8.829, 22.68], [-3.929, 6.188, 22.68], [-3.269, 3.546, 22.68], [-7.231, 9.49, 22.68], [-6.571, 6.848, 22.68], [-5.91, 4.207, 22.68], [-9.212, 7.509, 22.68], [0.473, 1.786, 24.927], [-6.791, 11.03, 24.927], [-2.168, 2.446, 24.927], [2.454, 3.767, 24.927], [-8.772, 9.049, 24.927], [-5.47, 5.748, 24.927], [-0.848, 7.068, 24.927], [-0.187, 4.427, 24.927], [-8.111, 6.408, 24.927], [-3.489, 7.729, 24.927], [-2.829, 5.087, 24.927], [-6.13, 8.389, 24.927]]}, "structure_relaxed_by_DFT": {"cell_angstrom": [[3.962, 3.962, 0.0], [-11.886, 7.924, 0.0], [0.0, 0.0, 30.427]], "elements": ["K", "K", "K", "K", "K", "F", "F", "F", "F", "F", "Mg", "Mg", "Mg", "Mg", "Mg", "F", "F", "F", "F", "F", "F", "F", "F", "F", "F", "K", "K", "K", "K", "K", "F", "F", "F", "F", "F", "Mg", "Mg", "Mg", "Mg", "Mg", "F", "F", "F", "F", "F", "F", "F", "F", "F", "F", "K", "K", "K", "K", "K", "F", "F", "F", "F", "F", "Mg", "Mg", "Mg", "Mg", "Mg", "F", "F", "F", "F", "F", "F", "F", "F", "F", "F", "Pd", "Pd", "Pd", "Pd", "Pd", "Pd", "Pd", "Pd", "Pd", "Pd", "Pd", "Pd", "Pd", "Pd", "Pd", "Pd", "Pd", "Pd", "Pd", "Pd", "Pd", "Pd", "Pd", "Pd", "Pd", "Pd", "Pd", "Pd", "Pd", "Pd", "Pd", "Pd", "Pd", "Pd", "Pd", "Pd", "Pd", "Pd", "Pd", "Pd", "Pd", "Pd", "Pd", "Pd", "Pd", "Pd", "Pd", "Pd"], "positions_angstrom": [[-7.924, 7.924, 5.567], [-3.962, 3.962, 5.567], [-3.962, 7.924, 5.567], [-11.886, 7.924, 5.567], [0.0, 3.962, 5.567], [-5.943, 9.905, 5.5], [-1.981, 5.943, 5.5], [-5.943, 5.943, 5.5], [1.981, 1.981, 5.5], [-1.981, 1.981, 5.5], [-5.943, 9.906, 7.466], [-1.981, 5.943, 7.466], [-5.943, 5.943, 7.466], [1.981, 1.981, 7.466], [-1.981, 1.981, 7.466], [-7.924, 9.905, 7.494], [-3.962, 5.943, 7.494], [-7.924, 5.943, 7.494], [0.0, 1.981, 7.494], [0.0, 5.943, 7.494], [-5.943, 7.924, 7.494], [-1.981, 3.962, 7.494], [-5.943, 3.962, 7.494], [-9.905, 7.924, 7.494], [1.981, 3.962, 7.494], [-7.924, 7.924, 9.465], [-3.962, 3.962, 9.465], [-3.962, 7.924, 9.465], [0.0, 0.0, 9.465], [0.0, 3.962, 9.465], [-5.943, 9.905, 9.465], [-1.981, 5.943, 9.465], [-5.943, 5.943, 9.465], [1.981, 1.981, 9.465], [-1.981, 1.981, 9.465], [-5.942, 9.905, 11.452], [-1.982, 5.947, 11.449], [-5.947, 5.948, 11.453], [1.978, 1.985, 11.452], [-1.98, 1.98, 11.452], [-7.926, 9.907, 11.472], [-3.967, 5.946, 11.462], [-7.926, 5.946, 11.454], [-0.001, 1.981, 11.452], [0.002, 5.944, 11.462], [-5.947, 7.926, 11.456], [-1.982, 3.961, 11.465], [-5.947, 3.968, 11.461], [-9.908, 7.926, 11.472], [1.98, 3.962, 11.454], [-7.928, 7.926, 13.474], [-3.964, 3.965, 13.473], [-3.96, 7.924, 13.477], [-0.002, -0.002, 13.471], [-0.005, 3.967, 13.474], [-5.922, 9.886, 13.448], [-1.983, 5.955, 13.429], [-5.975, 5.971, 13.456], [1.95, 2.009, 13.451], [-1.953, 1.95, 13.452], [-5.957, 9.916, 15.399], [-1.984, 5.944, 15.378], [-5.941, 5.948, 15.406], [1.984, 1.975, 15.402], [-1.985, 1.99, 15.402], [-7.933, 9.883, 15.416], [-3.966, 5.952, 15.418], [-7.934, 5.99, 15.543], [0.006, 1.997, 15.549], [-0.0, 5.921, 15.421], [-5.944, 7.94, 15.534], [-1.987, 3.962, 15.401], [-5.958, 3.968, 15.44], [-9.945, 7.924, 15.423], [2.018, 3.962, 15.55], [0.367, 1.889, 18.128], [-6.879, 11.134, 18.146], [-2.27, 2.551, 18.228], [2.352, 3.868, 18.12], [-8.85, 9.144, 18.161], [-5.543, 5.828, 18.251], [-0.931, 7.168, 18.184], [-0.289, 4.537, 18.164], [-8.181, 6.491, 18.126], [-3.569, 7.814, 18.176], [-2.917, 5.178, 18.201], [-6.206, 8.462, 18.136], [0.876, 3.362, 20.415], [-10.353, 8.656, 20.416], [-1.76, 4.033, 20.457], [-1.107, 1.379, 20.433], [-8.372, 10.635, 20.416], [-5.071, 7.342, 20.454], [-4.409, 4.684, 20.474], [0.208, 6.003, 20.452], [-7.714, 7.987, 20.422], [-7.063, 5.352, 20.449], [-2.432, 6.674, 20.445], [-5.738, 9.975, 20.406], [1.354, 4.867, 22.68], [2.014, 2.226, 22.68], [-1.288, 5.528, 22.68], [-0.627, 2.886, 22.68], [0.033, 0.245, 22.68], [-4.59, 8.829, 22.68], [-3.929, 6.188, 22.68], [-3.269, 3.546, 22.68], [-7.231, 9.49, 22.68], [-6.571, 6.848, 22.68], [-5.91, 4.207, 22.68], [-9.212, 7.509, 22.68], [0.473, 1.786, 24.927], [-6.791, 11.03, 24.927], [-2.168, 2.446, 24.927], [2.454, 3.767, 24.927], [-8.772, 9.049, 24.927], [-5.47, 5.748, 24.927], [-0.848, 7.068, 24.927], [-0.187, 4.427, 24.927], [-8.111, 6.408, 24.927], [-3.489, 7.729, 24.927], [-2.829, 5.087, 24.927], [-6.13, 8.389, 24.927]]}, "run_times": ["search of a film's placings with PET-MAD (123 atoms): 49 s on 16 vCPUs (AMD EPYC).", "r²SCAN+rVV10 relaxation of a slab, 5 runs (48 to 123 atoms): 59 to 162 s each on 16 vCPUs (AMD EPYC, Intel Xeon).", "r²SCAN+rVV10 levels of a slab (123 atoms): 145 s on 16 vCPUs (AMD EPYC)."]}